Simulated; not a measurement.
{"formula": "Ba2Cu2PuSe5", "space_group": "C2/m", "property": "altermagnetism and spin splitting", "method": {"name": "r²SCAN+rVV10", "program": "dft", "known_error": "Its classing of a given order agreed with a second analysis for all 137 antiferromagnets in our tests, so it is as sure as the calculated order and structure."}, "notes": ["These values belong to the calculated collinear order, which may well not be the real one, and another order would have others.", "The values leave out spin–orbit coupling.", "The remaining notes are on the crystal's structure and ground state.", "A partly filled 5f shell has several states in r²SCAN, and a calculation can end in one that is up to 0.1 eV per atom above the lowest, with another gap and another ranking of the magnetic orders.", "The moments on plutonium are the spins alone, without the orbital moment, which opposes the spin and is usually as large or larger. The real moments on plutonium, and their order, may be quite different, or they may vanish. With five 5f electrons plutonium's real moment is about 1 μB at most, and with six it is zero, so a larger spin here doesn't mean a larger real moment.", "r²SCAN puts the filled 5f levels of plutonium too high and the empty ones too low, so the real gap may be much wider than r²SCAN's.", "r²SCAN+rVV10 can choose the wrong magnetic order, or give one to a crystal that really has none."], "values": {"is_altermagnet": false, "largest_spin_moment_within_a_sphere_μB": 4.4}, "structure": {"cell": {"a": 14.089, "b": 4.197, "c": 9.632, "beta": 115.74}, "sites": [["Ba", "4i", 0.1764, 0, 0.7002], ["Cu", "4i", 0.4491, 0, 0.7109], ["Pu", "2a", 0, 0, 0], ["Se", "2d", 0, 0.5, 0.5], ["Se", "4i", 0.1474, 0, 0.3122], ["Se", "4i", 0.3827, 0, 0.0635]], "relaxed_in": "r²SCAN+rVV10", "starting_structure": "a calculated one, made by putting other elements into a structure from the Materials Project or the Crystallography Open Database and relaxing it with the learned potential PET-OMat"}, "ground_state": {"method": "r²SCAN+rVV10", "program": "dft", "energy_above_hull_meV_per_atom": 0, "magnetic_order": "antiferromagnetic"}, "notes_on_the_results": {"notes": ["In the calculated order, spins are parallel out to 4.20 Å, and opposed in all of the Pu–Pu pairs at 7.35 Å and in none at 8.39 Å. The real crystal's pattern can be another.", "It isn't an altermagnet, since a translation takes one spin's atoms to the other's, which makes the two spins' bands the same at every k-point. None of the orders that were searched is one."]}}